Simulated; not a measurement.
{"formula": "NbNiAs", "space_group": "Pnma", "property": "Seebeck coefficient against doping and temperature", "of": {"carriers": "holes"}, "method": {"name": "Boltzmann equation at a constant relaxation time, on HSE06's bands with spin–orbit coupling, as our own script fitted them to its levels and r²SCAN's", "program": "The DFT code and BoltzTraP2 26.3.1", "known_error": "In our tests on five undoped semimetals at 300 K, it had the wrong sign in two, and missed the measured coefficients by 8 to 79 μV/K, while it gave another, Fe₂VAl, a false gap of about 1 eV. In later tests with the DFT code on ScAs and WSi₂, whose bands overlap by over 1 eV, it had the right signs, and missed their small coefficients by up to 7 μV/K. Our only test on a doped crystal whose bands overlap by over 0.1 eV in r²SCAN was Cu₃SbSe₄, which is really a semiconductor, and there it missed measured coefficients by up to 370 μV/K."}, "notes": ["BoltzTraP2 interpolated the bands from 798 k-points that symmetry leaves distinct, and misses further points near the edges by about 7 meV.", "Each mass is that of one parabolic band with as many holes and the same conductivity or Seebeck coefficient. Those are of the holes alone, and count the undoped crystal's own among them.", "The values without an axis are for grains of all orientations side by side.", "While one sign of carrier conducts, the coefficient depends on how the relaxation time changes with energy, and not on its length. The second set of values has scattering in proportion to the density of states, which in doped crystals missed measurements by more, nearly always falling short, and sometimes had the wrong sign. Among undoped semimetals it had the measured sign in CoSi, NbP, NbAs, TaAs and ScAs, but on r²SCAN's bands not in Fe₂VAl.", "Doping only moves the Fermi level in the static crystal's bands, which is crude at 10²¹ per cm³. Phonon drag and polarons are left out, and whether the crystal can be so doped or so heated isn't calculated."], "caution": "Some of these results are doubtful; see the notes after them.", "values": {"net_doping_per_cm3": [1e+18, 1e+19, 1e+20, 1e+21], "seebeck_coefficient_microvolt_per_K": {"300 K": [12, 13, 18, 35], "600 K": [9, 10, 17, 51], "900 K": [3, 4, 10, 47]}, "seebeck_coefficient_with_scattering_by_density_of_states_microvolt_per_K": {"300 K": [-14, -15, -16, -3], "600 K": [-12, -13, -14, -14], "900 K": [-9, -10, -11, -17]}, "seebeck_coefficient_by_axis_microvolt_per_K": {"a": {"300 K": [7, 7, 15, 40], "600 K": [3, 4, 13, 56], "900 K": [-1, 0, 6, 51]}, "b": {"300 K": [2, 2, 8, 30], "600 K": [-8, -7, 0, 39], "900 K": [-16, -16, -11, 28]}, "c": {"300 K": [25, 25, 28, 35], "600 K": [30, 31, 37, 55], "900 K": [25, 25, 30, 57]}}, "conductivity_over_relaxation_time_1e18_per_ohm_m_s": {"300 K": [80, 81, 83, 130], "600 K": [94, 94, 95, 130], "900 K": [110, 110, 110, 130]}, "conductivity_over_relaxation_time_by_axis_1e18_per_ohm_m_s": {"a": {"300 K": [77, 77, 79, 120], "600 K": [94, 94, 94, 130], "900 K": [120, 120, 120, 130]}, "b": {"300 K": [74, 74, 75, 100], "600 K": [87, 87, 87, 100], "900 K": [100, 100, 100, 110]}, "c": {"300 K": [90, 90, 95, 150], "600 K": [100, 100, 100, 150], "900 K": [120, 120, 120, 150]}}, "undoped_seebeck_coefficient_microvolt_per_K": {"300 K": 12, "600 K": 9, "900 K": 3}, "undoped_seebeck_coefficient_with_scattering_by_density_of_states_microvolt_per_K": {"300 K": -14, "600 K": -12, "900 K": -9}, "undoped_seebeck_coefficient_by_axis_microvolt_per_K": {"a": {"300 K": 6, "600 K": 3, "900 K": -1}, "b": {"300 K": 2, "600 K": -8, "900 K": -16}, "c": {"300 K": 25, "600 K": 30, "900 K": 25}}, "undoped_conductivity_over_relaxation_time_1e18_per_ohm_m_s": {"300 K": 80, "600 K": 94, "900 K": 110}, "undoped_conductivity_over_relaxation_time_by_axis_1e18_per_ohm_m_s": {"a": {"300 K": 77, "600 K": 94, "900 K": 120}, "b": {"300 K": 74, "600 K": 87, "900 K": 100}, "c": {"300 K": 90, "600 K": 100, "900 K": 120}}, "undoped_carriers_of_each_sign_per_cm3": {"300 K": 2.3e+20, "600 K": 3.4e+20, "900 K": 5.2e+20}, "fermi_level_below_the_valence_band_top_eV": {"300 K": [0.14, 0.15, 0.16, 0.26], "600 K": [0.14, 0.14, 0.15, 0.25], "900 K": [0.13, 0.13, 0.14, 0.23]}, "conductivity_mass_in_electron_masses": {"300 K": [0.17, 0.17, 0.18, 0.27], "600 K": [0.22, 0.22, 0.22, 0.3], "900 K": [0.28, 0.29, 0.29, 0.35]}, "seebeck_mass_in_electron_masses": {"300 K": [1.1, 1.1, 1.2, 1.8], "600 K": [1.3, 1.3, 1.4, 1.7], "900 K": [1.5, 1.5, 1.5, 1.6]}, "highest_power_factor_over_relaxation_time_1e10_W_per_m_K2_s": {"300 K": 16, "600 K": 33, "900 K": 28}, "doping_at_that_power_factor_per_cm3": {"300 K": 1e+21, "600 K": 1e+21, "900 K": 1e+21}, "seebeck_coefficient_at_that_power_factor_microvolt_per_K": {"300 K": 35, "600 K": 51, "900 K": 47}, "overlap_of_these_bands_eV": 0.38}, "structure": {"cell": {"a": 6.315, "b": 3.699, "c": 7.259}, "sites": [["Nb", "4c", 0.0166, 0.25, 0.1636], ["Ni", "4c", 0.1613, 0.25, 0.5749], ["As", "4c", 0.2902, 0.25, 0.8813]], "relaxed_in": "r²SCAN", "starting_structure": "a calculated one from the Materials Project"}, "ground_state": {"method": "r²SCAN", "program": "dft", "energy_above_hull_meV_per_atom": 0, "magnetic_order": "none"}, "notes_on_the_results": {"notes": ["The bands are r²SCAN's, corrected by a fit to HSE06's own levels at 66 k-points. Near the edges the fit misses a point that is left out of it by about 24 meV, on average.", "The bands have an overlap of 0.38 eV, against an overlap of 0.33 eV in r²SCAN with spin–orbit coupling. A narrow gap or an overlap can change much with the method, and these results with it.", "Within 0.3 eV of their top, the valence bands have maxima at a point near k = (0.27, 0.3, 0) (4 valleys), at a point near k = (0.17, 0, 0.27) (2 valleys, 0.01 eV lower), at a point near k = (0.02, 0.48, 0) (2 valleys, 0.07 eV lower), at a point near k = (0, 0.25, 0.43) (4 valleys, 0.09 eV lower) and further off at other points. Here k is in the reciprocal axes of the conventional cell. Valleys with a barrier of under 15 meV between them count as one.", "If the real crystal has a gap, even HSE06 may leave it too narrow or closed, since the structure was relaxed without one, which can move the bonds that set it.", "The undoped crystal's own electrons and holes change the coefficient by 10 μV/K or more up to 10²¹ per cm³ at 300 K, up to 10²¹ at 600 K and up to 10²¹ at 900 K, and the second set's often at heavier doping and lower temperature too. Those values hang on the overlap, and on giving electrons and holes the same relaxation time.", "The undoped values hang on the overlap, and the coefficient above all on the assumption that electrons and holes have the same relaxation time. At 300, 600 and 900 K the two sets disagree even in its sign, so the bands alone don't settle it.", "The highest power factor is sought among the dopings of 10¹⁷ to 10²¹ per cm³ that give the coefficient the carriers' own sign, and leave the Fermi level within 0.5 eV of the overlap. At 300, 600 and 900 K it is still rising at one of those limits. At 300, 600 and 900 K its coefficient is under 100 μV/K in size, so the carriers' own conduction of heat would leave a poor thermoelectric."]}, "run_times": {"this_property": ["r²SCAN+SOC single point with band energies, 17 runs (12 atoms, 320 k-points): from 30 s (bands at 4 k-points) to 65 s (bands at 67 k-points) on 16 vCPUs (AMD EPYC), summing to 12 min.", "Gaussian-process model of a hybrid's correction to the bands, 5 runs: 3 to 5 s each on 4 vCPUs (AMD EPYC), summing to 18 s.", "HSE06+SOC single point with band energies, 9 runs (12 atoms, 45 k-points, bands at 6 k-points, light settings): 4.3 to 5.1 min each on 32 vCPUs (AMD EPYC), summing to 43 min.", "BoltzTraP2, band interpolation and Boltzmann transport (12 atoms, 12 bands, 798 irreducible k-points): 35 s on 4 vCPUs (AMD EPYC).", "BoltzTraP2, band interpolation and search for valleys (12 atoms, 12 bands, 798 irreducible k-points): 26 s on 4 vCPUs (AMD EPYC).", "Together these used 26 vCPU-hours."]}}